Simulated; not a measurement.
{"formula": "CaBi2O4", "space_group": "C2/c", "property": "refractive index and optical absorption", "method": {"name": "r²SCAN by independent particles, moved to HSE06's gap, without excitons, local fields, phonons or spin–orbit coupling", "program": "dft", "known_error": "In our tests on 54 crystals with direct gaps over 1.2 eV, it missed the refractive index measured below the gap by 3% on average, while Abbe numbers were about a quarter too high, and absorption near the edge was often only half the measured."}, "notes": ["If p, d or f levels of Bi form a band edge, spin–orbit coupling mixes them, which can brighten a weak or forbidden transition, though not one that parity forbids, and can shrink the spread between polarisations.", "The onsets share the error of HSE06's gap. In our tests on 150 semiconductors to which it gave 1 to 4 eV, HSE06 missed the measured gap by 0.3 eV on average, and was up to about 1 eV too narrow in ionic ones.", "Coordinates of k are in the reciprocal axes of the conventional cell.", "The remaining notes are on the crystal's structure and ground state.", "With spin–orbit coupling a gap in r²SCAN is usually too narrow, so it needn't be nearer the real one than the gap without."], "caution": "Some of these results are doubtful; see the notes after them.", "structure": {"cell": {"a": 16.814, "b": 11.64, "c": 12.342, "beta": 125.02}, "sites": [["Ca", "8f", 0.0469, 0.1007, 0.4188], ["Ca", "8f", 0.2066, 0.2129, 0.3365], ["Bi", "8f", 0.0624, 0.4065, 0.4395], ["Bi", "8f", 0.0844, 0.26, 0.9888], ["Bi", "8f", 0.1472, 0.0976, 0.7683], ["Bi", "8f", 0.1911, 0.4618, 0.7844], ["O", "8f", 0.004, 0.1069, 0.9242], ["O", "8f", 0.0597, 0.3657, 0.6054], ["O", "8f", 0.0644, 0.2834, 0.1392], ["O", "8f", 0.1019, 0.062, 0.2844], ["O", "8f", 0.1452, 0.2722, 0.4532], ["O", "8f", 0.1873, 0.0826, 0.6356], ["O", "8f", 0.2002, 0.4899, 0.6216], ["O", "8f", 0.2239, 0.1844, 0.1595]], "relaxed_in": "r²SCAN", "starting_structure": "a calculated one from the Materials Project"}, "values": {"refractive_index_at_long_wavelengths": 2.13, "electronic_permittivity": 4.53, "refractive_index_at_589_nm": 2.21, "refractive_index_at_589_nm_by_polarisation": {"at 4° from c": 2.18, "along b": 2.19, "nearly perpendicular to the bc plane": 2.26}, "birefringence_at_long_wavelengths": 0.068, "birefringence_at_589_nm": 0.081, "abbe_number": 18, "onset_of_direct_absorption_at_1_per_μm_eV": 3.84, "onset_above_band_gap_eV": 0.17, "onset_of_direct_absorption_at_10_per_μm_eV": 4.24, "direct_absorption_at_589_nm_per_μm": 0, "efficiency_of_an_ideal_solar_cell_0.5_μm_thick_by_direct_absorption_percent": 0.2}, "ground_state": {"method": "r²SCAN", "program": "dft", "energy_above_hull_meV_per_atom": 0, "magnetic_order": "none"}, "notes_on_the_results": {"notes": ["Every transition is moved up by 0.65 eV, which makes the least direct gap 3.72 eV, as in HSE06. The band gap in HSE06 is 3.67 eV, and without phonons nothing is absorbed between the two.", "The transition across r²SCAN's least direct gap, at the zone-boundary point k = (1, 0, 0), is forbidden or nearly so: its Kane energy 2|p|²/m is under 0.01 eV. The first transition at that point whose mean Kane energy is 1 eV or more lies 0.50 eV higher.", "Some polarisation reaches 1 per μm at 3.81 eV, and at 3.95 eV all of them do, a spread of 0.14 eV. The first polarisation lies at 59° from a and the last along b, 90° apart.", "Up to 11 eV, the mean ε₂, smoothed, has a peak of 5.7 at 7.6 eV.", "Spin–orbit coupling, which is left out, narrows the least direct gap by 0.10 eV, and may move the onsets by as much.", "The remaining notes are on the crystal's structure and ground state.", "Learned potentials relaxed some other structures of this formula and put them higher, and DFT didn't calculate them, so one may still be lower.", "The ground state's band edges weren't searched for again with spin–orbit coupling, so its gap with that may be too wide.", "Without spin–orbit coupling, a wide gap in r²SCAN of an oxide of Bi is typically within about 10% of the measured edge of absorption."]}, "run_times": {"this_property": ["HSE06 single point with band energies (56 atoms, 9 k-points, bands at 1 k-point): 51 s on 32 vCPUs (AMD EPYC).", "r²SCAN single point with independent-particle optics, 2 runs (56 atoms, 18 k-points): 36 s (1 k-point for the optics, 135 empty bands) and 21 min (236 empty bands) on 16 vCPUs (AMD EPYC).", "Together these used 6.3 vCPU-hours."]}}